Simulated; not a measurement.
{"formula": "K3Na3ScCl8", "space_group": "R-3m", "property": "band gap", "method": {"name": "HSE06, without phonons or spin–orbit coupling", "program": "dft", "known_error": "We have no test on such magnets, and in our tests on 44 magnetic insulators of 3d metals HSE06 missed the measured gap by 0.7 eV on average."}, "notes": ["Whether the gap is direct is judged in the zone of the magnetic cell, which is twice as large as the crystal's primitive cell and folds its bands.", "The remaining notes are on the crystal's structure and ground state.", "r²SCAN+rVV10 can choose the wrong magnetic order, or give one to a crystal that really has none."], "caution": "The crystal's structure or ground state is in some doubt; see the notes after the results.", "values": {"band_gap_eV": 1.67, "gap_type": "indirect", "least_direct_gap_eV": 1.73, "sizes_of_the_largest_moments_within_atomic_spheres_μB": {"Sc": 0.69}}, "structure": {"cell": {"a": 8.141, "c": 20.988}, "sites": [["K", "9d", 0.5, 0, 0.5], ["Na", "9e", 0.5, 0, 0], ["Sc", "3a", 0, 0, 0], ["Cl", "6c", 0, 0, 0.2597], ["Cl", "18h", 0.1576, 0.8424, 0.0678]], "relaxed_in": "r²SCAN+rVV10", "starting_structure": "a calculated one from the Alexandria database"}, "ground_state": {"method": "r²SCAN+rVV10", "program": "dft", "energy_above_hull_meV_per_atom": 51, "band_gap_eV": 0.7, "magnetic_order": "antiferromagnetic", "kind_of_order_is_decided_in_this_method": false}, "notes_on_the_results": {"notes": ["The remaining notes are on the crystal's structure and ground state.", "The magnetic order is undecided, since the lowest states are too close to rank with confidence. The spins lie 8.1 Å or more apart and hardly couple, so they would be paramagnetic at all but the lowest temperatures."]}, "run_times": {"this_property": ["HSE06 single point with band energies (30 atoms, 8 k-points, bands at 5 k-points, spin-polarised): 76 s on 32 vCPUs (Intel Xeon)."]}}